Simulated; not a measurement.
{"material": "amorphous Al₇₃Ti₂₇ oxide", "family": "amorphous high-κ oxides", "design": {"base": "Al", "second": "Ti", "second_percent": 27, "third": null, "third_percent": 0, "fourth": null, "fourth_percent": 0, "nitrogen": 0}, "nominal_atomic_percent": {"Al": 27.7, "O": 62.05, "Ti": 10.25}, "method": "One cell of this glass, which learned potentials quenched from the melt and DFT then relaxed. One cell's values scatter about the glass's. Springs kept the hot anions from pairing. So fast a quench leaves more disorder than a real glass has, and the composition may really crystallise or unmix. VASP then calculated the cells in r²SCAN+rVV10 at one k-point, without spin. A cell counts as relaxed if no force is over 0.15 eV/Å. A learned potential proposes how the ions follow a strain or a field, and directions in which it slides are pinned. That can leave one cell's modulus a fifth too high. The moduli are Voigt's averages, an upper bound. Neighbours are counted within 1.32 times the cation's usual distance to its three nearest anions, and their means are over the cations. The mean bond length averages each kind of bond's median. The formation energy is from the elements' crystals and molecules, whose runs had their own cutoff and k-meshes, with no correction. The electrons' responses are plain r²SCAN's. The spectrum is of independent electrons on a finer mesh, with the empty bands raised by HSE06's shift. Tauc's line is fitted where α is 30,000 to 200,000 per cm, and no gap is given where it ends well below the cells' lowest transitions. The index is at 633 nm, from ε∞ in a finite field, with that spectrum's dispersion.", "check_against_measurements": {"summary": "Against measurements on dense films and bulk glasses of oxides and oxynitrides, this method's mean error, and its root-mean-square error in a change, were: density 1% low and 5% (45 cases); Young's modulus 18% low and 21% (29 cases); index 1% high and 3% (34 cases); dielectric constant κ 3% low and 37% (76 cases); Tauc gap 13% low and 23% (31 cases, and 1 with no value). Over amorphous materials of all sorts, they were 1% high and 2% for 50 bond lengths, and 1% high and 13% for 53 coordination numbers. No formation energy or thermal conductivity was compared.", "properties": {"density": {"bar": "met", "least_change_taken_as_resolved": "12%"}, "Young's modulus": {"bar": "missed, with an error in a change of 21% (23% among films), against a bar of 11% and 64% for predicting no change", "least_change_taken_as_resolved": "26%"}, "refractive index": {"bar": "missed, with an error in a change of 4.1% among films, against a bar of 3.5% and 19% for predicting no change", "least_change_taken_as_resolved": "7%"}, "dielectric constant κ": {"bar": "missed, with an error in a change of 37% (45% among films), against a bar of 15% and 90% for predicting no change", "least_change_taken_as_resolved": "57%"}, "Tauc gap": {"bar": "missed, with an error in a change of 23%, against a bar of 9% and 39% for predicting no change", "least_change_taken_as_resolved": "26%"}, "mean bond length": {"bar": "missed, with an error in a change of 2.7% among films, against a bar of 2% and 22% for predicting no change", "least_change_taken_as_resolved": "4%"}, "mean coordination number": {"bar": "missed, with an error in a change of 13% (15% among films), against a bar of 10% and 69% for predicting no change", "least_change_taken_as_resolved": "17%"}}}, "atoms_in_the_cell": {"Al": 28, "O": 62, "Ti": 10}, "density_g_per_cm3": 3.5, "youngs_modulus_gpa": 154.545, "mean_coordination": 5.0, "mean_bond_length_angstrom": 1.858, "formation_energy_ev_per_atom": -3.218, "static_dielectric_constant": 13.755, "refractive_index": 1.921, "tauc_gap_ev": 4.085, "bulk_modulus_gpa": 128.131, "shear_modulus_gpa": 59.487, "electronic_dielectric_constant": 3.562, "hse06_gap_between_levels_at_gamma_ev": 3.871, "failures": [], "structure_from_the_learned_potential": {"cubic_cell_side_angstrom": 10.185, "positions_angstrom": {"Al": [[4.116, 3.129, 5.742], [2.281, 1.765, 3.465], [4.088, 6.913, 1.836], [0.303, 3.725, 8.099], [1.01, 4.136, 3.22], [3.649, 0.493, 9.262], [0.917, 9.491, 7.796], [4.839, 0.66, 4.341], [8.098, 4.165, 5.621], [3.392, 9.418, 2.028], [6.488, 3.394, 0.866], [1.836, 1.348, 6.617], [8.683, 1.506, 10.15], [3.401, 5.878, 4.651], [6.507, 9.033, 2.737], [4.975, 5.501, 9.884], [5.812, 8.407, 5.91], [4.06, 4.193, 2.214], [2.119, 6.409, 8.287], [8.996, 9.012, 0.262], [8.423, 4.663, 2.777], [7.611, 6.716, 4.592], [0.161, 9.087, 5.232], [6.652, 2.377, 3.49], [8.872, 1.607, 6.107], [1.548, 8.369, 0.346], [6.85, 0.069, 8.256], [3.138, 8.629, 6.223]], "O": [[8.985, 0.586, 1.496], [8.435, 7.535, 9.289], [10.166, 8.131, 1.282], [4.652, 9.746, 5.679], [3.503, 0.523, 3.192], [7.249, 5.067, 4.105], [9.511, 4.796, 9.189], [8.697, 5.758, 1.352], [2.488, 7.874, 1.927], [2.095, 8.011, 7.614], [8.109, 10.184, 9.435], [0.011, 2.163, 9.522], [5.246, 2.363, 4.663], [0.726, 7.309, 4.985], [6.703, 4.095, 6.929], [7.882, 2.545, 4.833], [9.407, 3.36, 6.674], [5.247, 7.176, 0.414], [0.118, 0.907, 7.059], [7.746, 3.113, 2.212], [4.305, 4.897, 5.833], [7.372, 2.594, 9.751], [1.032, 5.795, 2.392], [4.849, 8.544, 2.427], [1.717, 9.737, 5.831], [3.329, 7.545, 4.875], [6.656, 6.757, 6.149], [1.933, 4.856, 4.675], [6.354, 6.085, 8.699], [4.432, 2.691, 7.412], [8.782, 5.98, 6.098], [1.4, 6.707, 9.848], [5.173, 3.682, 9.514], [1.057, 5.392, 7.296], [3.688, 5.282, 0.895], [7.363, 1.447, 7.251], [6.996, 8.872, 7.209], [8.906, 7.235, 3.53], [4.302, 5.681, 3.179], [1.684, 4.12, 9.709], [0.582, 2.196, 3.891], [2.558, 0.33, 7.922], [3.081, 2.054, 10.005], [7.471, 8.4, 1.355], [1.904, 2.947, 7.537], [4.583, 7.618, 7.053], [1.39, 1.105, 1.864], [2.595, 3.324, 2.648], [9.128, 0.222, 4.839], [6.677, 8.239, 4.317], [5.346, 0.614, 8.893], [5.307, 2.968, 2.125], [0.642, 9.348, 3.457], [2.803, 2.023, 5.236], [9.671, 4.575, 4.124], [0.196, 3.663, 1.582], [6.325, 0.545, 3.284], [6.396, 5.143, 0.933], [3.056, 9.54, 0.28], [3.707, 5.504, 8.44], [0.439, 9.341, 9.482], [9.629, 8.471, 6.902]], "Ti": [[0.168, 5.358, 0.442], [5.317, 5.945, 7.176], [8.24, 7.432, 7.447], [1.289, 2.461, 0.609], [9.928, 0.72, 3.097], [6.242, 2.785, 8.06], [0.446, 5.652, 5.574], [7.147, 6.769, 0.387], [0.387, 7.425, 2.917], [3.224, 3.484, 8.809]]}}, "structure_relaxed_by_dft": {"cubic_cell_side_angstrom": 10.183, "positions_angstrom": {"Al": [[4.108, 3.134, 5.739], [2.268, 1.756, 3.478], [4.095, 6.909, 1.828], [0.283, 3.717, 8.099], [1.03, 4.154, 3.223], [3.639, 0.49, 9.261], [0.919, 9.492, 7.786], [4.838, 0.657, 4.347], [8.095, 4.164, 5.609], [3.381, 9.414, 2.04], [6.478, 3.381, 0.851], [1.817, 1.361, 6.624], [8.674, 1.5, 10.146], [3.409, 5.896, 4.644], [6.501, 9.03, 2.73], [4.983, 5.499, 9.876], [5.807, 8.396, 5.908], [4.058, 4.19, 2.213], [2.128, 6.414, 8.279], [8.997, 9.018, 0.262], [8.448, 4.62, 2.758], [7.617, 6.722, 4.582], [0.156, 9.069, 5.22], [6.643, 2.373, 3.481], [8.864, 1.604, 6.101], [1.546, 8.37, 0.341], [6.838, 0.067, 8.247], [3.135, 8.635, 6.216]], "O": [[8.995, 0.559, 1.475], [8.436, 7.531, 9.287], [10.166, 8.121, 1.279], [4.652, 9.746, 5.694], [3.492, 0.516, 3.212], [7.273, 5.07, 4.077], [9.51, 4.798, 9.201], [8.715, 5.768, 1.38], [2.484, 7.867, 1.927], [2.101, 8.014, 7.606], [8.101, 10.182, 9.421], [0.003, 2.184, 9.527], [5.24, 2.362, 4.665], [0.755, 7.294, 5.0], [6.695, 4.093, 6.908], [7.886, 2.545, 4.813], [9.395, 3.359, 6.671], [5.265, 7.174, 0.402], [0.101, 0.916, 7.063], [7.745, 3.084, 2.19], [4.307, 4.903, 5.823], [7.361, 2.582, 9.731], [1.056, 5.802, 2.388], [4.846, 8.54, 2.41], [1.701, 9.735, 5.838], [3.333, 7.563, 4.859], [6.662, 6.748, 6.143], [1.948, 4.865, 4.677], [6.353, 6.054, 8.686], [4.422, 2.711, 7.412], [8.785, 5.969, 6.093], [1.413, 6.708, 9.842], [5.163, 3.672, 9.523], [1.053, 5.39, 7.309], [3.7, 5.285, 0.893], [7.341, 1.447, 7.233], [6.994, 8.866, 7.203], [8.936, 7.311, 3.585], [4.31, 5.678, 3.175], [1.698, 4.126, 9.75], [0.569, 2.179, 3.915], [2.542, 0.346, 7.927], [3.075, 2.049, 10.003], [7.472, 8.393, 1.357], [1.884, 2.948, 7.563], [4.586, 7.604, 7.045], [1.379, 1.121, 1.874], [2.593, 3.32, 2.657], [9.112, 0.204, 4.843], [6.651, 8.223, 4.304], [5.333, 0.612, 8.884], [5.307, 2.97, 2.126], [0.652, 9.365, 3.455], [2.787, 2.033, 5.247], [9.686, 4.575, 4.116], [0.19, 3.671, 1.603], [6.317, 0.544, 3.279], [6.407, 5.133, 0.915], [3.043, 9.543, 0.289], [3.705, 5.503, 8.436], [0.433, 9.332, 9.473], [9.629, 8.461, 6.9]], "Ti": [[0.185, 5.367, 0.449], [5.322, 5.929, 7.163], [8.24, 7.429, 7.444], [1.288, 2.463, 0.617], [9.898, 0.728, 3.111], [6.233, 2.785, 8.05], [0.451, 5.643, 5.581], [7.157, 6.765, 0.388], [0.411, 7.435, 2.913], [3.218, 3.49, 8.826]]}}, "run_times": ["melt and quench on the learned potential PET-MAD-S 1.6 (with VASP's single points, to correct its pressure), 6 runs (100 to 103 atoms): 5,813 to 6,898 s each on 4 vCPUs (AMD EPYC).", "r²SCAN+rVV10 relaxation in VASP, 6 runs (100 to 103 atoms): 342 to 729 s each on 16 vCPUs (AMD EPYC, Intel Xeon).", "r²SCAN response to a field in VASP, 4 runs (100 to 103 atoms): 576 to 1,327 s each on 16 vCPUs (AMD EPYC, Intel Xeon).", "r²SCAN+rVV10 force constants in VASP, 4 runs (100 to 103 atoms): 437 to 618 s each on 16 vCPUs (AMD EPYC, Intel Xeon).", "r²SCAN+rVV10 elastic constants in VASP, 6 runs (100 to 103 atoms): 636 to 1,525 s each on 16 vCPUs (AMD EPYC, Intel Xeon).", "HSE06 levels in VASP, 4 runs (100 to 103 atoms): 108 to 189 s each on 16 vCPUs (AMD EPYC, Intel Xeon).", "r²SCAN optical spectrum in VASP, 4 runs (100 to 103 atoms): 337 to 804 s each on 16 vCPUs (AMD EPYC)."]}